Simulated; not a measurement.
{"formula": "C4H18Cl4MnN8O4", "space_group": "P2_1/c", "property": "refractive index and optical absorption", "method": {"name": "r²SCAN+rVV10 by independent particles, moved to HSE06's gap, without excitons, local fields, phonons or spin–orbit coupling", "program": "dft", "known_error": "We have no test on magnets, and in our tests on 54 other crystals with direct gaps over 1.2 eV, it missed the refractive index measured below the gap by 3% on average."}, "notes": ["In a magnet one shift for all transitions is crude, and those within an ion's own shell, which colour many such crystals, are missing.", "The onsets share the error of HSE06's gap. We have no test on such salts of divalent manganese, and in our tests on ten ionic halides without moments, to which it gave 4 to 6 eV, HSE06 was 1.1 to 2.6 eV narrower than the measured band gap.", "Coordinates of k are in the reciprocal axes of the conventional cell.", "The remaining notes are on the crystal's structure and ground state.", "Without a U, the gap in r²SCAN+rVV10 of a compound with moments on an open d shell can be several times too narrow.", "r²SCAN+rVV10 can choose the wrong magnetic order, or give one to a crystal that really has none."], "caution": "Some of these results are doubtful; see the notes after them.", "values": {"refractive_index_at_long_wavelengths": 1.64, "electronic_permittivity": 2.7, "refractive_index_at_589_nm": 1.66, "refractive_index_at_589_nm_by_polarisation": {"at 29° from a": 1.55, "along b": 1.7, "at 11° from c": 1.72}, "birefringence_at_long_wavelengths": 0.162, "birefringence_at_589_nm": 0.171, "abbe_number": 49, "onset_of_direct_absorption_at_1_per_μm_eV": 6.4, "onset_above_band_gap_eV": 1.67, "onset_of_direct_absorption_at_10_per_μm_eV": 6.77, "direct_absorption_at_589_nm_per_μm": 0, "efficiency_of_an_ideal_solar_cell_0.5_μm_thick_by_direct_absorption_percent": 0.0}, "structure": {"cell": {"a": 6.278, "b": 11.346, "c": 11.72, "beta": 108.38}, "sites": [["Mn", "2a", 0, 0, 0], ["C", "4e", 0.2213, 0.124, 0.6468], ["C", "4e", 0.2436, 0.5898, 0.1234], ["O", "4e", 0.2113, 0.1384, 0.9652], ["O", "4e", 0.254, 0.1478, 0.55], ["N", "4e", 0.2, 0.2036, 0.7256], ["N", "4e", 0.2011, 0.0079, 0.6797], ["N", "4e", 0.2307, 0.6926, 0.1744], ["N", "4e", 0.2914, 0.5826, 0.0219], ["H", "4e", 0.1365, 0.5061, 0.2482], ["H", "4e", 0.1848, 0.1794, 0.8065], ["H", "4e", 0.2161, 0.2192, 0.9995], ["H", "4e", 0.209, 0.2091, 0.2081], ["H", "4e", 0.2266, 0.6946, 0.2604], ["H", "4e", 0.2612, 0.7317, 0.6363], ["H", "4e", 0.2885, 0.5026, 0.9831], ["H", "4e", 0.3214, 0.6575, 0.9825], ["H", "4e", 0.3695, 0.1146, 0.9925], ["Cl", "4e", 0.2238, 0.5016, 0.7193], ["Cl", "4e", 0.275, 0.6402, 0.4524]], "relaxed_in": "r²SCAN+rVV10", "starting_structure": "a measured one from the Crystallography Open Database"}, "ground_state": {"method": "r²SCAN+rVV10", "program": "dft", "energy_above_hull_meV_per_atom": 44, "magnetic_order": "ferromagnetic", "kind_of_order_is_decided_in_this_method": false}, "notes_on_the_results": {"notes": ["Every transition is moved up by 1.43 eV, which makes the least direct gap 4.77 eV, as in HSE06. The band gap in HSE06 is 4.72 eV, and without a phonon or the flip of a spin nothing is absorbed between the two.", "The transition across r²SCAN+rVV10's least direct gap, at a point near k = (0.35, 0.04, −0.46), is forbidden or nearly so: its Kane energy 2|p|²/m is under 0.01 eV. The first transition at that point whose mean Kane energy is 1 eV or more lies 2.23 eV higher.", "Direct absorption that is under 1 per μm, but can still matter in a thick piece, begins at the least direct gap of 4.77 eV.", "Some polarisation reaches 1 per μm at 5.04 eV, but from 5.23 to 6.17 eV none does, and only at 6.54 eV do they all. The first polarisation lies at 26° from c and the last at 34° from a, 80° apart. In between, the strongest absorption falls back to 0.00 per μm, at 5.63 eV.", "Up to 12 eV, the mean ε₂, smoothed by 0.1 eV, has peaks of 3.4 at 7.2 eV, 2.1 at 9.2 eV, 2.5 at 9.8 eV and 2.6 at 11.0 eV.", "A weaker band lies below the main absorption, and the onset at 1 per μm may be either's.", "The remaining notes are on the crystal's structure and ground state.", "The magnetic order is undecided, since the lowest states are too close to rank with confidence.", "The gap depends on the order: in r²SCAN+rVV10 and on the same k-points, another state, with opposed spins and no net moment, has a gap that is 0.05 eV wider."]}, "run_times": {"this_property": ["HSE06 single point with band energies (78 atoms, 6 k-points, bands at 8 k-points, spin-polarised): 2.9 min on 32 vCPUs (Intel Xeon).", "r²SCAN+rVV10 single point with independent-particle optics (78 atoms, 48 k-points, 346 bands, k·p interpolation between the k-points, spin-polarised): 2.8 min on 16 vCPUs (Intel Xeon).", "r²SCAN+rVV10 single point with independent-particle optics (78 atoms, 48 k-points, 1 k-point for the optics, 120 empty bands, spin-polarised): 4.3 min on 16 vCPUs (Intel Xeon).", "Together these used 3.4 vCPU-hours."]}}